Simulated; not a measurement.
{"material": "Mo(110) on WC-ended W₂C(110) (ζ-Fe₂N structure)", "family": "metal films on conducting carbides and nitrides", "design": {"metal": "Mo(110)", "substrate": "W2C(110):WC"}, "interface": "Mo(110) on WC-ended W₂C(110) (ζ-Fe₂N structure)", "metal_structure": "bcc", "model": "A clean film on a clean face, at 0 K. It is strained to a common cell with at least six of its atoms to a layer, and never to a smaller one or a multiple of that, even where the two lattices match, so it usually meets the face at many different sites. The work of adhesion is the work to part them, or twice the metal's surface energy if that is less. The contact angle follows from it by the Young–Dupré equation.", "method": "r²SCAN+rVV10 with PAW at 450 eV, in the DFT code. The learned potential PET-MAD searched for the face's reconstruction and the film's placing, and DFT relaxed the lowest that it found, with the ceramic's lower half held and the film's outer layers rigid. There is no dipole correction. Each material's crystal and surface energy, and an insulator's band edges, were calculated once beforehand, and aren't among this design's timed runs.", "check_against_measurements": {"summary": "The work of adhesion was compared with published wetting, mostly read at second hand (Samsonov 1980, Xiao 1996, Nicholas 1998, Frage 2002, and others). Nearly all is of liquid drops, whose works were divided by 0.78, the median ratio of the liquids' measured tensions to the calculated surface energies. Only six pairs on these crystals were scored, too few for a verdict. Changes between Ag, Cu, Co and Ni on TiN were 0.89 J/m² off, against 1.68 for predicting none. The one change of substrate was 2.7 J/m² off, against a single doubtful angle for Co on ZrN, so the least change is supported only for a change of metal. On TiN and TiC, Ag, Cu, Co and Sn came out 0.5 to 1.2 J/m² too high. Pairs that reacted in the laboratory or were disputed were left out, though some are allowed here, such as Co on TiC. The angle was not scored, and the height is unchecked. Those six are all on the rock salt structure. Two that were found later, Cu on Mo₂C and Ag on Ti₂SnC, were missed by 0.1 and 0.2 J/m². The second was calculated to wet fully, so its value is just twice silver's surface energy. The other structures are unchecked, as are films of Sb, Bi and compounds.", "properties": {"work of adhesion": {"bar": "missed, with an error in a change of 1.30 J/m² where at most 0.45 was allowed, on 4 independent changes where 8 were needed", "least_change_taken_as_resolved": "1.5 J/m²"}}}, "warnings": ["This face's ending names its highest atoms, or an ionic crystal's highest cation, which needn't make up its whole outer plane."], "work_of_adhesion_J_per_m2": 5.21, "work_to_part_J_per_m2": 5.21, "work_to_part_before_sides_relax_J_per_m2": 6.57, "work_to_part_by_PET_MAD_J_per_m2": 4.65, "given_back_as_sides_relax_J_per_m2": {"film": 0.76, "ceramic": 0.6}, "contact_angle_degrees": 57, "metal_surface_energy_J_per_m2": 3.37, "ceramic_surface_energy_mean_of_both_faces_J_per_m2": 3.34, "first_layer_above_highest_ceramic_atom_angstrom": 1.55, "first_layer_to_nearest_ceramic_atom": {"Mo–W": {"least_angstrom": 2.55, "mean_angstrom": 2.73, "film_atoms": 6, "film_atoms_near_the_least": 5, "near_means_within_angstrom": 0.35}, "Mo–C": {"least_angstrom": 2.09, "mean_angstrom": 2.45, "film_atoms": 6, "film_atoms_near_the_least": 4, "near_means_within_angstrom": 0.35}}, "in_the_top_angstrom_of_a_cell_of_the_bare_face": "2 C and 2 W", "area_angstrom2": 39.9, "film_principal_strains": [-0.0027, -0.0458], "angle_as_laid_between_film_shortest_in_plane_bond_and_face_shortest_repeat_degrees": 0.0, "k_mesh": [5, 3, 1], "crystals": ["W₂C is indexed in Pbcn, with a = 4.710 Å, b = 6.064 Å, c = 5.195 Å, as DFT relaxed it. It started from the Materials Project's entry mp-2034, which PET-MAD relaxed first."], "structure_relaxed_by_PET_MAD": {"cell_angstrom": [[0.0, 5.195, 0.0], [-7.679, 0.0, 0.0], [0.0, 0.0, 29.876]], "elements": ["W", "W", "C", "C", "C", "C", "W", "W", "W", "W", "W", "W", "W", "W", "C", "C", "C", "C", "W", "W", "W", "W", "W", "W", "W", "W", "C", "C", "C", "C", "W", "W", "W", "W", "W", "W", "Mo", "Mo", "Mo", "Mo", "Mo", "Mo", "Mo", "Mo", "Mo", "Mo", "Mo", "Mo", "Mo", "Mo", "Mo", "Mo", "Mo", "Mo", "Mo", "Mo", "Mo", "Mo", "Mo", "Mo"], "positions_angstrom": [[-4.642, 2.018, 5.8], [-0.802, 0.579, 5.801], [-6.541, 1.214, 5.5], [-2.702, 1.382, 5.501], [-4.028, 3.89, 6.342], [-0.188, 3.902, 6.342], [-5.946, 4.73, 6.638], [-2.106, 3.062, 6.638], [-3.294, 0.368, 7.41], [-7.132, 2.228, 7.411], [-4.407, 3.017, 8.35], [-0.568, 4.775, 8.35], [-5.637, 0.405, 9.237], [-1.797, 2.193, 9.237], [-3.704, 1.272, 9.292], [-7.544, 1.325, 9.292], [-1.036, 3.896, 10.202], [-4.876, 3.896, 10.202], [-2.965, 4.774, 10.249], [-6.804, 3.019, 10.249], [-0.292, 0.423, 11.162], [-4.125, 2.178, 11.177], [-1.549, 3.066, 12.084], [-5.374, 4.741, 12.093], [-2.685, 0.425, 12.945], [-6.53, 2.176, 12.947], [-0.78, 1.32, 12.988], [-4.616, 1.277, 13.022], [-4.374, 3.898, 15.932], [-0.34, 4.024, 15.777], [-7.627, 4.794, 13.91], [-3.85, 3.009, 13.946], [-4.992, 0.385, 14.9], [-1.27, 2.197, 14.823], [-6.26, 2.843, 15.479], [-2.306, 4.727, 15.461], [-0.728, 0.629, 17.426], [-0.806, 3.166, 17.583], [-3.414, 2.206, 16.747], [-5.861, 1.426, 17.71], [-3.411, -0.266, 17.731], [-5.85, 4.084, 17.702], [0.475, -0.265, 19.893], [0.491, 2.325, 19.887], [-2.061, 1.494, 19.783], [-4.612, 0.608, 19.913], [-2.045, 4.078, 19.88], [-4.593, 3.173, 19.891], [-0.778, 0.6, 22.153], [-0.778, 3.198, 22.153], [-3.337, 2.332, 22.153], [-5.897, 1.466, 22.153], [-3.337, -0.266, 22.153], [-5.897, 4.064, 22.153], [0.502, -0.266, 24.376], [0.502, 2.332, 24.376], [-2.057, 1.466, 24.376], [-4.617, 0.6, 24.376], [-2.057, 4.064, 24.376], [-4.617, 3.198, 24.376]]}, "structure_relaxed_by_DFT": {"cell_angstrom": [[0.0, 5.195, 0.0], [-7.679, 0.0, 0.0], [0.0, 0.0, 29.876]], "elements": ["W", "W", "C", "C", "C", "C", "W", "W", "W", "W", "W", "W", "W", "W", "C", "C", "C", "C", "W", "W", "W", "W", "W", "W", "W", "W", "C", "C", "C", "C", "W", "W", "W", "W", "W", "W", "Mo", "Mo", "Mo", "Mo", "Mo", "Mo", "Mo", "Mo", "Mo", "Mo", "Mo", "Mo", "Mo", "Mo", "Mo", "Mo", "Mo", "Mo", "Mo", "Mo", "Mo", "Mo", "Mo", "Mo"], "positions_angstrom": [[-4.642, 2.018, 5.8], [-0.802, 0.579, 5.801], [-6.541, 1.214, 5.5], [-2.702, 1.382, 5.501], [-4.028, 3.89, 6.342], [-0.188, 3.902, 6.342], [-5.946, 4.73, 6.638], [-2.106, 3.062, 6.638], [-3.294, 0.368, 7.41], [-7.132, 2.228, 7.411], [-4.407, 3.017, 8.35], [-0.568, 4.775, 8.35], [-5.637, 0.405, 9.237], [-1.797, 2.193, 9.237], [-3.704, 1.272, 9.292], [-7.544, 1.325, 9.292], [-1.036, 3.896, 10.202], [-4.876, 3.896, 10.202], [-2.965, 4.774, 10.249], [-6.804, 3.019, 10.249], [-0.3, 0.425, 11.127], [-4.134, 2.169, 11.154], [-1.551, 3.072, 12.093], [-5.387, 4.685, 12.127], [-2.704, 0.421, 12.936], [-6.541, 2.128, 12.94], [-0.814, 1.306, 12.97], [-4.634, 1.26, 13.004], [-4.309, 3.896, 15.888], [-0.289, 4.064, 15.747], [-7.691, 4.716, 13.777], [-3.789, 3.024, 13.875], [-4.923, 0.437, 14.913], [-1.245, 2.184, 14.832], [-6.215, 2.961, 15.368], [-2.26, 4.735, 15.419], [-0.764, 0.658, 17.485], [-0.833, 3.204, 17.569], [-3.358, 2.228, 16.701], [-5.927, 1.473, 17.602], [-3.441, -0.221, 17.684], [-5.897, 4.139, 17.608], [0.457, -0.219, 19.839], [0.475, 2.38, 19.829], [-2.094, 1.517, 19.742], [-4.639, 0.654, 19.833], [-2.083, 4.098, 19.816], [-4.64, 3.225, 19.806], [-0.804, 0.644, 22.089], [-0.804, 3.242, 22.089], [-3.364, 2.376, 22.089], [-5.923, 1.51, 22.089], [-3.364, -0.221, 22.089], [-5.923, 4.108, 22.089], [0.476, -0.221, 24.312], [0.476, 2.376, 24.312], [-2.084, 1.51, 24.312], [-4.644, 0.644, 24.312], [-2.084, 4.108, 24.312], [-4.644, 3.242, 24.312]]}, "run_times": ["search of a film's placings with PET-MAD (60 atoms): 53 s on 16 vCPUs (AMD EPYC).", "r²SCAN+rVV10 relaxation of a slab, 5 runs (24 to 60 atoms): 19 to 376 s each on 16 vCPUs (AMD EPYC)."]}